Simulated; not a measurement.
{"formula": "Ca2RhZn3", "space_group": "P6_3/mmc", "property": "relaxed structure and formation energy", "method": {"name": "r²SCAN", "program": "dft", "known_error": "On alloys and other crystals with few anions or none in our tests, it missed measured formation enthalpies by 0.05 eV per atom and volumes by 1.5% on average. Its competing phases and elements may have used any of our builds. Put on one zero, their energies agreed within 0.13 meV per atom in nine of ten, but about one magnetic run in fifty ended in another state."}, "notes": ["A learned potential took the relaxation's first steps, and DFT finished it. No distortion of lower symmetry was looked for, except any that an order of spins or orbitals brings, so the crystal may be unstable against one.", "The hull is built from a list of measured and predicted phases of these elements, in the same method. Most of those were relaxed by a learned potential and then loosely by DFT, which in a few left the potential's cell as it was.", "In our tests the cohesive energies of 22 transition metals missed by 0.4 eV per atom on average, and a compound carries its elements' errors in proportion.", "The states at the Fermi level are averaged over about 0.1 eV.", "The formation energy is relative to fcc Ca, fcc Rh and hcp Zn."], "caution": "Some of these results are doubtful; see the notes after them.", "values": {"formation_energy_eV_per_atom": -0.438, "energy_above_hull_meV_per_atom": 0, "cohesive_energy_eV_per_atom": 2.78, "band_gap_eV": 0.0, "states_at_fermi_level_per_eV_per_atom": 0.56, "unenhanced_sommerfeld_coefficient_mJ_per_K2_per_mol_of_atoms": 1.31, "density_g_per_cm3": 5.62, "volume_Å3_per_atom": 18.66, "magnetic_order": "none", "dimensions_of_bonding": 3, "is_polar": false, "nearest_neighbours_Å": {"Zn–Zn": 2.6, "Rh–Zn": 2.7, "Ca–Rh": 3.14}, "neighbours": {"Ca": "3 Rh at 3.14 Å, 9 Zn (3 at 3.16 and 6 at 3.21 Å) and 4 Ca (3 at 3.25 and 1 at 3.51 Å)", "Rh": "6 Zn at 2.70 Å and 6 Ca at 3.14 Å [icosahedron]", "Zn": "4 Zn (2 at 2.60 and 2 at 2.77 Å), 2 Rh at 2.70 Å and 6 Ca (2 at 3.16 and 4 at 3.21 Å) [icosahedron]"}, "lowest_mixture_of_other_formulas": [{"formula": "Ca3Rh2Zn3", "space_group": "Pnma", "share_of_atoms": 0.5, "formation_energy_eV_per_atom": -0.458, "structure_is_from": "Alexandria"}, {"formula": "CaZn2", "space_group": "Imma", "share_of_atoms": 0.375, "formation_energy_eV_per_atom": -0.318, "structure_is_from": "the Materials Project"}, {"formula": "CaRh2Zn3", "space_group": "P6/mmm", "share_of_atoms": 0.125, "formation_energy_eV_per_atom": -0.538, "structure_is_by_analogy": true}], "energy_above_that_mixture_meV_per_atom": -23}, "structure": {"cell": {"a": 5.373, "c": 8.957}, "sites": [["Ca", "4f", "1/3", "2/3", 0.0543], ["Rh", "2a", 0, 0, 0], ["Zn", "6h", 0.8384, 0.6768, 0.25]], "relaxed_in": "r²SCAN", "before_relaxation": {"source": "a guess, made by putting other elements into another crystal's structure, and relaxing or resizing it with learned potentials", "space_group": "P6_3/mmc", "cell": {"a": 5.367, "c": 8.972}, "sites": [["Ca", "4f", "1/3", "2/3", 0.0521], ["Rh", "2a", 0, 0, 0], ["Zn", "6h", 0.8373, 0.6746, 0.25]]}}, "notes_on_the_results": {"notes": ["Learned potentials relaxed some other structures of this formula and put them higher, and DFT didn't calculate them, so one may still be lower. The nearest is in space group R-3m, and is estimated to lie about 25 meV per atom higher.", "The relaxed crystal is itself among the listed phases, one built by analogy with a form of Ca₂RhAl₃.", "No lower state came from starting with parallel or opposed spins."]}, "run_times": {"relaxation_and_ground_state": ["The learned potential PET-MAD, first guess at the structure, which DFT may not use (12 atoms): 12 s on 4 vCPUs (AMD EPYC).", "r²SCAN single point, 8 runs (12 atoms): from 9 s (196 k-points, light settings) to 20 s (196 k-points, spin-polarised, light settings) on 4 vCPUs (AMD EPYC), summing to 2.0 min.", "r²SCAN single point, 3 runs (24 atoms, spin-polarised, light settings): from 17 s to 20 s (both of those: 96 k-points) on 16 vCPUs (AMD EPYC), summing to 54 s.", "r²SCAN relaxation (12 atoms, 245 k-points, 5 steps): 8 s on 16 vCPUs (AMD EPYC).", "r²SCAN single point with band energies (12 atoms, 320 k-points, bands at 95 k-points): 10 s on 16 vCPUs (AMD EPYC).", "Together these used 28 vCPU-minutes."]}}